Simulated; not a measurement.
{"property": "adsorption energy", "adsorbate": "Zr(NMe2)4", "adsorbate_name": "tetrakis(dimethylamido)zirconium", "adsorbate_formula": "C8H24N4Zr", "surface": "a free sheet of graphene", "series": ["Adsorption of compounds of Zr on a free sheet of graphene, changing the ligands", "Adsorption of the compounds M(NMe2)4 on a free sheet of graphene, changing the central atom M", "Adsorption of Zr(NMe2)4 on layered materials, changing the material"], "definition": "The energy of the slab with one adsorbate, less those of the relaxed clean slab and the free adsorbate, so that a negative one means binding. It has no zero-point, thermal or spin–orbit term.", "method": "Plane-wave PAW DFT, with a dipole correction and Gaussian smearing of 0.2 eV, extrapolated to none. r²SCAN+rVV10 relaxed the slabs at a cutoff of 570 eV with a shifted 3×3 mesh. rev-vdW-DF2 and RPBE-D3 are self-consistent single points on those structures, at 510 eV. D3 is the dftd3 library's, with zero damping for RPBE. The free adsorbate is in a box, at Γ with 0.01 eV of smearing, relaxed from a conformer that the learned potential OrbMol chose. The DFT code's cutoffs are the middle of a smooth edge, and its single points have its search for lower electronic states. The slab's runs have no spin.", "slab": "The sheet has the bulk crystal's lattice, and one atom is held so that it can't drift. Its cell has 50 C, and one adsorbate on one side, which is 0.77 per nm².", "search": "The learned potential PET-MAD with D3 and another learned potential proposed poses from 240 starts and 48 further moves. DFT took a few steps in 9 trials, and went on to relax 3. The search was for the whole molecule, and didn't look for its reactions, whose products may lie much lower. Starts were put in contact, so a barrier may lie between the gas and a structure here.", "known_errors": "Against 9 measured energies of hydrocarbons, N₂ and CO on graphite or graphene, r²SCAN+rVV10 passed our check. It missed them by 0.01 eV on average (3% of their mean), and changes between like cases by 0.02 eV (7%). The other methods' errors in the energies were 6% in rev-vdW-DF2 and 6% in RPBE-D3. None of those adsorbates had Zr, so this case counts as unchecked. In 76 adsorptions of molecules on silicon and, less often, its oxide and nitride, mostly weak ones, the mean differences from our values corrected to CCSD(T) were 8% (0.05 eV) for r²SCAN+rVV10, 10% for rev-vdW-DF2, 12% for ωB97M-V, 15% for RPBE-D3 and 17% for HSE06-D3. In 70 random cases, two searches that were at least as thorough as this one differed by over 0.05 eV in five (by up to 1.2 eV, or about 50%), and in a sixth only one of them found a minimum with the molecule whole. So a lower structure is missed in a few per cent or more. In 25 cases, 1.3 to 2 times the area moved the energy by 0.02 eV on average (1%), and 0.19 at most. In 27 cases on nine crystalline faces, a slab half as thick again moved it by 0.01 eV on average (1%) and 0.08 at most, but on rutile TiO₂(110) the thickness moved it by up to 0.3 eV (12%).", "adsorption_energy_eV": {"r²SCAN+rVV10": -0.69, "rev-vdW-DF2": -0.64, "RPBE-D3": -0.69}, "agreement": "The 3 functionals agree on the sign. They span 0.05 eV, or 7% of r²SCAN+rVV10's value.", "log10_of_the_desorption_rate_per_s": {"about": "Only an estimate, which takes the binding energy for the barrier. Its prefactor of 1e16 per second is assumed, and could be off by two or three powers of ten. Each 0.1 eV of error in the energy is about another, and r²SCAN+rVV10 mostly binds too strongly, so the true rate is probably higher, and may lie outside the range. A reaction may come first.", "150 °C": {"r²SCAN+rVV10": 8, "range_over_the_functionals": [8, 8]}, "300 °C": {"r²SCAN+rVV10": 10, "range_over_the_functionals": [10, 10]}}, "in_r²SCAN+rVV10": {"geometry": {"about": "A bond here is a distance within 0.4 Å of the sum of two covalent radii, or 0.3 Å with H.", "binding": "No atom of it is within bonding distance of the surface, and it has no ordinary hydrogen bond.", "pair_that_comes_nearest_to_a_bond_ang": {"adsorbate H to surface C": 2.81}, "height_of_its_lowest_C_over_the_outermost_C_ang": 3.24, "its_most_changed_bonds_free_and_adsorbed_ang": {"Zr–N": [[2.058, 2.074], [2.059, 2.074], [2.058, 2.046], [2.058, 2.054]]}, "largest_move_in_the_slab_but_for_H_ang": {"C": 0.02}, "shortest_distance_to_its_periodic_images_ang": 4.81}, "parts_of_the_energy_eV": {"straining_the_slab": 0.0, "straining_the_adsorbate": 0.08, "between_its_periodic_images_without_the_slab": -0.02, "joining_the_two_in_those_shapes": -0.75}, "rVV10's_term_within_the_whole_eV": -0.54, "bader_charges_e": {"net_on_the_adsorbate's_atoms": 0.01}, "dipole_of_the_free_adsorbate_debye": 0.03, "work_function_clean_and_covered_eV": [4.27, 4.19], "other_relaxed_structures": [{"binding": "No atom of it is within bonding distance of the surface, and it has no ordinary hydrogen bond.", "energy_from_the_same_zero_eV": -0.65}, {"binding": "No atom of it is within bonding distance of the surface, and it has no ordinary hydrogen bond.", "energy_from_the_same_zero_eV": -0.61}], "structure": {"about": "In Å, from the slab's nearest atom, with z along the outward normal.", "cell_ang": [[12.274, 0.0, 0.0], [-6.137, 10.629, 0.0], [0.0, 0.0, 24.0]], "adsorbate": ["Zr 1.57 1.87 4.45", "C -0.67 3.19 3.26", "N -0.19 2.89 4.59", "C -1.06 3.38 5.63", "H -1.65 2.73 3.04", "H -0.76 4.27 3.07", "H 0.03 2.79 2.50", "H -1.18 4.47 5.58", "H -0.65 3.12 6.61", "H -2.07 2.94 5.55", "C 2.36 -0.96 3.55", "N 1.27 -0.02 3.65", "C -0.01 -0.68 3.48", "H 2.40 -1.45 2.57", "H 3.32 -0.47 3.71", "H 2.28 -1.76 4.31", "H -0.83 0.05 3.50", "H -0.20 -1.41 4.28", "H -0.07 -1.22 2.53", "C 3.01 4.51 3.53", "N 3.08 3.07 3.67", "C 4.43 2.58 3.54", "H 1.98 4.86 3.58", "H 3.44 4.84 2.57", "H 3.58 5.02 4.33", "H 4.48 1.49 3.65", "H 4.87 2.83 2.56", "H 5.10 3.01 4.31", "C 3.14 2.30 7.11", "N 2.21 1.49 6.36", "C 1.82 0.31 7.10", "H 3.43 3.18 6.53", "H 2.70 2.66 8.06", "H 4.05 1.75 7.37", "H 1.13 -0.31 6.51", "H 2.69 -0.32 7.37", "H 1.31 0.57 8.05"], "nearest_atoms_of_the_slab": ["C 0.00 0.00 0.00", "C 2.46 4.25 0.00", "C -1.23 -0.71 0.00", "C 1.23 2.12 0.00", "C 0.00 1.42 0.00", "C 2.46 5.67 0.01", "C 1.23 3.54 0.00", "C -1.23 2.12 0.00", "C 1.23 -0.71 0.00", "C 3.68 3.54 0.01", "C 0.00 4.25 0.00", "C -1.23 3.54 0.00", "C 3.68 2.12 0.02", "C 1.23 -2.13 0.00", "C 4.91 1.42 0.02", "C 2.46 -2.83 0.01", "C 4.91 4.25 0.01", "C -1.23 -2.13 0.01", "C 6.14 2.12 0.02", "C 6.14 3.54 0.02", "C 3.68 -2.13 0.02", "C 2.45 0.00 0.01", "C 3.68 -0.71 0.02", "C 3.68 6.38 0.01", "C 0.00 -2.83 0.00", "C 4.91 5.67 0.01", "C -2.46 1.42 0.01", "C 0.00 5.67 0.01"]}}, "orbital_levels_from_the_vacuum_eV": {"about": "An empty level within 1.2 eV of the vacuum is left out.", "r²SCAN+rVV10": {"free_adsorbate": {"highest_filled": -4.71}}}, "runs_below": "They are those on the slab with its adsorbate, and any that ran out of memory. The references' had like inputs, and are left out with their warnings. The first steps were stopped after six on purpose, which the DFT code can call a failure.", "run_times": ["run in the DFT code that needed more memory: 66 s on 8 vCPUs (AMD EPYC).", "relaxations with a learned potential, and not DFT (87 atoms): 26 s on one shared H100.", "search for poses with the learned potential PET-MAD-S 1.6.0 and D3 (87 atoms): 1,380 s on 16 vCPUs (AMD EPYC).", "r²SCAN+rVV10 first steps from several poses in the DFT code, 3 runs (87 atoms): 261 to 780 s each on 8 vCPUs (AMD EPYC, Intel Xeon).", "r²SCAN+rVV10 relaxation, 3 runs (87 atoms): 89 to 162 s each on 8 vCPUs (AMD EPYC, Intel Xeon).", "r²SCAN+rVV10 single point, 3 runs (87 atoms): 154 to 190 s each on 8 vCPUs (AMD EPYC).", "rev-vdW-DF2 and RPBE single points (87 atoms): 120 s on 8 vCPUs (Intel Xeon)."]}